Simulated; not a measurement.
{"formula": "MgIr4Zn2Sn", "space_group": "P4/mmm", "property": "electric field gradients and quadrupole couplings", "method": {"name": "r²SCAN", "program": "dft", "known_error": "These runs use's own PAW data, which differ from the ground state's."}, "notes": ["The gradients are for atoms at rest. Vzz is the tensor's principal value of largest size. A coupling is the size of eQVzz/h, for the isotope's tabulated quadrupole moment Q (Stone, IAEA, INDC(NDS)-0833, 2021). A site's number counts its element's sites in the structure's order.", "Spin–orbit coupling is left out, which can move the gradients at and beside Ir and Sn. In our tests it moved some heavy elements' by next to nothing, and Bi's in Bi₂Se₃ by over half."], "caution": "Some of these results are doubtful; see the notes after them.", "structure": {"cell": {"a": 4.363, "c": 6.14}, "sites": [["Mg", "1a", 0, 0, 0], ["Ir", "4i", 0, 0.5, 0.2481], ["Zn", "1b", 0, 0, 0.5], ["Zn", "1c", 0.5, 0.5, 0], ["Sn", "1d", 0.5, 0.5, 0.5]], "relaxed_in": "r²SCAN", "starting_structure": "a calculated one from the Open Quantum Materials Database"}, "values": {"sites": {"Mg": {"Vzz_1e21_V_per_m2": -0.11, "asymmetry": 0.0, "isotope": "25Mg", "quadrupole_coupling_size_MHz": 0.548, "highest_NQR_line_MHz": 0.165}, "Ir": {"Vzz_1e21_V_per_m2": 2.83, "asymmetry": 0.39, "Vzz_axis": "at right angles to c", "isotope": "191Ir", "quadrupole_coupling_size_MHz": 55.8, "highest_NQR_line_MHz": 28.6}, "Zn1": {"Vzz_1e21_V_per_m2": -1.94, "asymmetry": 0.0, "isotope": "67Zn", "quadrupole_coupling_size_MHz": 5.71, "highest_NQR_line_MHz": 1.71}, "Zn2": {"Vzz_1e21_V_per_m2": 2.04, "asymmetry": 0.0, "isotope": "67Zn", "quadrupole_coupling_size_MHz": 6.02, "highest_NQR_line_MHz": 1.81}, "Sn": {"Vzz_1e21_V_per_m2": 1.6, "asymmetry": 0.0}}}, "ground_state": {"method": "r²SCAN", "program": "dft", "energy_above_hull_meV_per_atom": 31, "magnetic_order": "none"}, "notes_on_the_results": {"notes": ["At Ir, a coarser mesh of k-points changes the gradient by 7%.", "By Löwdin's projections in the DFT code, Ir's d orbitals hold 8.43 electrons, and dxy + dx²−y² − (dxz + dyz)/2 − dz² is +0.09, with z along the axis of Vzz. These counts move charge from anions to cations, so they compare only between sites with like neighbours, and to about 0.03 electron. A positive imbalance makes Vzz more positive, but uneven p orbitals, which aren't counted, often outweigh it.", "The gradient at Ir is less sure than the known error says.", "At Mg, Zn1, Zn2 and Sn, a coarser mesh of k-points may change the gradient by up to a quarter, or by 0.04 × 10²¹ V/m² where it is small."]}, "run_times": {"this_property": ["r²SCAN single point with electric field gradients (8 atoms, 3,380 k-points): 88 s on 4 vCPUs (Intel Xeon).", "r²SCAN single point with electric field gradients on a coarser k-mesh as a check (8 atoms, 1,694 k-points): 71 s on 4 vCPUs (Intel Xeon).", "r²SCAN single point (8 atoms, 720 k-points): 20 s on 4 vCPUs (AMD EPYC).", "Together these used 12 vCPU-minutes."]}}